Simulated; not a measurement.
{"formula": "Ni2Te3O8", "space_group": "C2/c", "property": "magnetic ground state among collinear orders", "method": {"name": "r²SCAN+U (U = 2.4 eV on Ni)", "program": "dft", "known_error": "On oxides and halides with a U in our tests, it told rightly whether a magnet has a net moment or is an antiferromagnet in 158 of 184, missed measured ordered moments by 0.3 μB on average, and gave an order to 10 of 11 that really have none. Its competing phases and elements may have used one too. Put on one zero, their energies agreed within 0.13 meV per atom in nine of ten, but about one magnetic run in fifty ended in another state."}, "notes": ["The moments are spins alone, and a site's is that within a sphere whose radius is about 0.4 of its atom's shortest bond.", "The values with spin–orbit coupling rest on a further run, with no atom moved and the spins started along c. All the others leave it out.", "In our tests on oxides of divalent Mn or Ni, the gap in r²SCAN with a U was mostly too narrow, by up to 1.8 eV."], "caution": "Some of these results are doubtful; see the notes after them.", "structure": {"cell": {"a": 12.466, "b": 5.219, "c": 11.499, "beta": 98.56}, "sites": [["Ni", "8f", 0.2351, 0.1796, 0.3559], ["Te", "4e", 0, 0.8221, 0.25], ["Te", "8f", 0.1353, 0.1835, 0.0572], ["O", "8f", 0.0815, 0.0515, 0.3539], ["O", "8f", 0.113, 0.1468, 0.6322], ["O", "8f", 0.2014, 0.3447, 0.1966], ["O", "8f", 0.2343, 0.4911, 0.974]], "relaxed_in": "r²SCAN+U (U = 2.4 eV on Ni)", "starting_structure": "a calculated one from the Materials Project"}, "values": {"magnetic_order": "antiferromagnetic", "kind_of_order_is_decided_in_this_method": true, "net_moment_μB_per_formula_unit": 0.0, "site_moments_μB": {"Ni": [1.7, -1.7]}, "with_spin_orbit": {"sizes_of_spin_moments_μB": {"Ni": 1.69}}, "without_it_on_the_same_k_points": {"sizes_of_spin_moments_μB": {"Ni": 1.7}}, "list_of_orders": [{"order": "the ground state's order (spins opposed in all of the Ni–Ni pairs at 3.36 Å, all at 3.63 Å and none at 6.00 Å)", "energy_meV_per_magnetic_atom": -8.2}, {"order": "spins opposed in none of the Ni–Ni pairs at 3.36 Å, all at 3.63 Å and none at 6.00 Å", "energy_meV_per_magnetic_atom": -6.9}, {"order": "spins opposed in all of the Ni–Ni pairs at 3.36 Å, none at 3.63 Å and all at 6.00 Å", "energy_meV_per_magnetic_atom": -5.7}, {"order": "spins opposed in all of the Ni–Ni pairs at 3.36 Å, half at 3.63 Å and all at 6.00 Å", "energy_meV_per_magnetic_atom": -4.8}, {"order": "parallel spins", "energy_meV_per_magnetic_atom": 0}]}, "ground_state": {"method": "r²SCAN+U", "program": "dft", "energy_above_hull_meV_per_atom": 0}, "notes_on_the_results": {"notes": ["By their coarse meshes of k-points, the list's energies can be several meV off.", "Spins are opposed in all of the Ni–Ni pairs at 3.36 Å and in all at 3.63 Å. The spins form alternating (1 0 −2) layers, 2.7 Å apart.", "This is the lowest state found from 12 collinear starts. The list's distances and energies, per Ni, are from rougher runs with fewer k-points, on the structure relaxed from parallel spins. With the full k-points, and relaxed only where that promised a gain, this state lies 8.2 meV per Ni below parallel spins. Relaxing this order promised next to no gain, so its structure is the one to which the parallel start relaxed. The list leaves out further states, from −4.7 up."]}}